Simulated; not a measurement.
{"formula": "K2AcPaTe4", "space_group": "P2/m", "property": "band gap", "method": {"name": "HSE06, without phonons or spin–orbit coupling", "program": "dft"}, "notes": ["HSE06 exaggerates a metal's splitting of the spins, and can make a half-metal of one that really has no such gap, or no moments.", "The calculation keeps the crystal's symmetry, so it could miss a gap that needs orbitals or charges to order, or atoms to pair.", "The remaining notes are on the crystal's structure and ground state.", "Few compounds of Pa have been made, so a missing competing phase is likelier than usual.", "A partly filled 5f shell has several states in r²SCAN, and a calculation can end in one that is up to 0.1 eV per atom above the lowest, with another gap and another ranking of the magnetic orders. In our tests, r²SCAN's volumes for metals with moments on uranium, plutonium or americium ran from 6% too small to 15% too large.", "The ground state's moments on protactinium are the spins alone, without the orbital moments that spin–orbit coupling brings. The real moments on protactinium, and their order, may be quite different, and in many such metals they vanish.", "DFT can miss strong correlation in the 5f bands of protactinium, so the real states at the Fermi level may be quite different.", "r²SCAN+rVV10 can give a metal moments that are too large, or that the real one lacks, and can choose the wrong order."], "caution": "Some of these results are doubtful; see the notes after them.", "structure": {"cell": {"a": 8.153, "b": 4.618, "c": 8.581, "beta": 107.86}, "sites": [["K", "1a", 0, 0, 0], ["K", "1e", 0.5, 0.5, 0], ["Ac", "1f", 0, 0.5, 0.5], ["Pa", "1g", 0.5, 0, 0.5], ["Te", "2m", 0.2551, 0, 0.727], ["Te", "2n", 0.2701, 0.5, 0.2794]], "relaxed_in": "r²SCAN+rVV10", "starting_structure": "a calculated one from the Alexandria database"}, "values": {"band_gap_eV": 0.0, "gap_of_one_spin_eV": 2.31}, "ground_state": {"method": "r²SCAN+rVV10", "program": "dft", "energy_above_hull_meV_per_atom": 37, "band_gap_eV": 0.0, "band_gap_with_spin_orbit_eV": 0.0, "magnetic_order": "ferromagnetic"}, "notes_on_the_results": {"notes": ["The valence and conduction bands overlap, by at least 0.22 eV.", "It is a half-metal in HSE06: the minority spin has a gap of 2.31 eV, with the Fermi level about 2.2 eV above the gap's lower edge.", "In r²SCAN+rVV10 it isn't a half-metal.", "The remaining notes are on the crystal's structure and ground state.", "Spin–orbit coupling takes the ground state's density of states at the Fermi level from 0.23 to 0.32 per eV per atom."], "on_the_method": {"known_error": "In our tests HSE06 and r²SCAN disagreed on which magnets are half-metals, as on Co₂MnSi and Co₂FeSi, and we have no test of one spin's gap against measurement."}}, "run_times": {"this_property": ["HSE06 single point with band energies, 3 runs (8 atoms, 54 k-points, bands at 10 k-points, spin-polarised): 8.9 to 20 min each on 32 vCPUs, summing to 47 min.", "PBEsol+U single point, 3 runs (8 atoms, 12 k-points, spin-polarised): 19 to 52 s each on 4 vCPUs (Intel Xeon), summing to 94 s.", "PBEsol+U search for the lowest filling of the orbitals (8 atoms, 12 k-points, spin-polarised, light settings): 79 s on 4 vCPUs (Intel Xeon).", "HSE06 single point with band energies, with its SCF unconverged, 3 runs (8 atoms, 54 k-points, bands at 10 k-points, spin-polarised): 1.9 to 4.0 min each on 32 vCPUs (Intel Xeon), summing to 8.3 min.", "Together these used 29 vCPU-hours."]}}